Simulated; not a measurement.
{"formula": "K2EuGeSe5", "space_group": "P2_1/c", "property": "the gap and the moments in a hybrid functional", "method": {"name": "a hybrid functional, starting from the crystal as relaxed in r²SCAN+rVV10", "program": "our DFT code", "settings": {"hybrid": "PBE0"}, "run_in": "PBE0", "as_run": ["Our DFT code calculated the crystal as relaxed in r²SCAN+rVV10, with no atom moved and in its magnetic order, in PBE0, which has 25% exact exchange at every range, with the rest of exchange and correlation from PBE."], "in_general": "Bands and any moments are made self-consistent in the hybrid from the ground state's magnetic order, with atoms held and without spin–orbit coupling. The less a crystal screens, the more exact exchange it needs. In our tests against 125 nonmagnetic solids' measured gaps, HSE06 was mostly nearer where PBE0 gave under 5 eV, which averaged 0.5 too wide. PBE0 was nearer above. Beyond 6.5 eV both fell short. Our DFT code gives the levels and the moments, and our own scripts find the band edges among them.", "caveats": ["With divalent europium a hybrid's gap can depend on the code. In HSE06, on the same structures of 18 such crystals, VASP's gap was 6 to about 75% narrower than that of our DFT code, with a median of 13%. The difference was mostly about 0.2 eV, so it matters most in narrow gaps. Our DFT code is probably nearer to HSE06's own result, since its all-electron and PAW gaps agreed within 3% in three such crystals, though no independent code has confirmed that."]}, "notes": ["Our DFT code calculated the crystal as relaxed in r²SCAN+rVV10, with no atom moved and in its magnetic order, in PBE0, which has 25% exact exchange at every range, with the rest of exchange and correlation from PBE."], "values": {"band_gap_by_PBE0_in_eV": 2.34}, "structure": {"cell": {"a": 11.747, "b": 9.885, "c": 8.801, "beta": 90.51}, "sites": [["K", "4e", 0.0417, 0.2042, 0.0223], ["K", "4e", 0.1985, 0.5496, 0.8705], ["Eu", "4e", 0.4844, 0.2283, 0.1029], ["Ge", "4e", 0.2525, 0.0175, 0.7985], ["Se", "4e", 0.0687, 0.5123, 0.1979], ["Se", "4e", 0.2531, 0.6425, 0.5037], ["Se", "4e", 0.2894, 0.2425, 0.8662], ["Se", "4e", 0.4066, 0.537, 0.1355], ["Se", "4e", 0.4181, 0.5649, 0.67]], "relaxed_in": "r²SCAN+rVV10", "starting_structure": "a measured one from the Crystallography Open Database"}, "notes_on_the_results": {"notes": ["Band gap (PBE0): 2.34 eV, direct, at a point near k = (0.2, 0, 0.27). Both edges belong to the majority spin. The valence bands are as high at the zone-boundary point k = (0, 0.5, 0), to within 0.01 eV. r²SCAN+rVV10's own gap is 0.28 eV, and direct. Here k is in the reciprocal axes of the conventional cell. With divalent europium this gap depends on the code: VASP's is usually narrower than our DFT code's.", "Moments in PBE0: Eu 6.91 (6.82 before) μB, with a net moment of 7.00 μB per formula unit."]}, "run_times": {"this_calculation": ["Our DFT code, PBE0 single point (36 atoms, 4 k-points, spin-polarised): 43 s on 32 vCPUs (AMD EPYC).", "Our DFT code, PBE0 single point with band energies, 3 runs (36 atoms, 4 k-points, spin-polarised): from 3.7 min (bands at 7 k-points) to 4.9 min (bands at 10 k-points) on 32 vCPUs, summing to 14 min.", "Together these used 7.6 vCPU-hours."]}}